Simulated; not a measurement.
{"formula": "Mg13Ga2", "space_group": "P-1", "property": "plasma frequency and Fermi velocity", "method": {"name": "r²SCAN", "program": "The DFT code and BoltzTraP2 26.3.1", "known_error": "In our tests on 28 metals, its plasma frequencies missed the measured ones by 13% in the median and were mostly too high, most of all in the magnets Fe and FeSn, at 1.7 and 2.6 times the measured."}, "notes": ["BoltzTraP2 interpolated the bands from 7906 irreducible k-points. The sums over the Fermi surface are at 300 K, without spin–orbit coupling. The plasma frequency is Drude's, unscreened. All electrons are taken to have one mean free path λ, which isn't calculated. Correlations that make electrons heavier are left out."], "caution": "The crystal's structure or ground state is in some doubt; see the notes after the results.", "values": {"plasma_frequency_eV": 4.98, "rms_fermi_velocity_1e5_m_per_s": 7.64, "resistivity_times_mean_free_path_1e-16_ohm_m2": 16.2, "lowest_plasma_frequency_eV": 4.3, "highest_plasma_frequency_eV": 5.34, "resistivity_times_mean_free_path_along_best_axis_1e-16_ohm_m2": 14.2, "resistivity_times_mean_free_path_along_worst_axis_1e-16_ohm_m2": 20.3}, "structure": {"cell": {"a": 5.984, "b": 7.318, "c": 8.276, "alpha": 66.84, "beta": 86.04, "gamma": 81.1}, "sites": [["Mg", "1a", 0, 0, 0], ["Mg", "2i", 0.0518, 0.5006, 0.689], ["Mg", "2i", 0.2258, 0.9868, 0.6106], ["Mg", "2i", 0.2552, 0.1751, 0.201], ["Mg", "2i", 0.2587, 0.6128, 0.9634], ["Mg", "2i", 0.4464, 0.3876, 0.3951], ["Mg", "2i", 0.4517, 0.1916, 0.8459], ["Ga", "2i", 0.1787, 0.7757, 0.3678]], "relaxed_in": "r²SCAN", "starting_structure": "a calculated one from the Alexandria database"}, "ground_state": {"method": "r²SCAN", "program": "dft", "energy_above_hull_meV_per_atom": 60, "magnetic_order": "none"}, "notes_on_the_results": {"notes": ["The plasma frequency is 5.34 eV at 27° from a, 5.23 at 21° from [1−11] and 4.30 at 22° from [1−1−1], with a root mean square of 4.98. On their own k-mesh, these sums have 0.36 states per eV and atom at the Fermi level.", "The resistivity times λ is 14.2 × 10⁻¹⁶ Ω m² at 19° from a, 15.2 at 16° from the normal to the ab plane and 20.3 at 21° from [1−1−1], with a harmonic mean of 16.2.", "The remaining notes are on the crystal's structure and ground state.", "Started from a learned potential's guess instead, DFT relaxes the crystal into another form, with space group P-1 and 21.50 Å³ per atom, which is 12 meV per atom lower, and which the energy above the hull doesn't count."]}, "run_times": {"this_property": ["r²SCAN single point with band energies, 13 runs (15 atoms, 150 k-points): from 14 s (bands at 122 k-points) to 74 s (bands at 1,976 k-points) on 16 vCPUs (AMD EPYC), summing to 8.7 min.", "BoltzTraP2, band interpolation and Boltzmann transport, 4 runs (15 atoms, 7 bands): from 5 s (122 irreducible k-points) to 39 s (2,692 irreducible k-points) on 4 vCPUs (AMD EPYC), summing to 61 s.", "BoltzTraP2, band interpolation and Boltzmann transport (15 atoms, 7 bands, 7,906 irreducible k-points): 3.0 min on 32 vCPUs (AMD EPYC).", "Together these used 4.0 vCPU-hours."]}}